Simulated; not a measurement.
{"formula": "Cu2Cr3TaS8", "space_group": "Pmna", "property": "Bader charges", "method": {"name": "r²SCAN, with Bader's analysis of the density", "program": "our DFT code", "known_error": "In our tests on over 100 crystals, our DFT code's and VASP's mean charges of an element differed by 0.01 e in the median, and by about 0.3 e at most, in perchlorates, where our DFT code's match a calculation with all the electrons."}, "notes": ["Sites are numbered by element in the order of the structure's list, and are given only where an element's atoms differ by 0.05 e or more.", "A Bader charge is not an oxidation state: in a salt it's usually smaller, and in an alloy it also counts how the atoms share the space.", "Our own script averages the atoms' charges, and gives any maximum of the density on a bond between two like atoms of a non-metal or metalloid to those atoms.", "The values leave out spin–orbit coupling.", "The remaining notes are on the crystal's structure and ground state.", "r²SCAN can choose the wrong magnetic order, or give one to a crystal that really has none."], "caution": "The crystal's structure or ground state is in some doubt; see the notes after the results.", "values": {"mean_charges_e": {"Cu": 0.61, "Cr": 1.4, "Ta": 2.22, "S": -0.95}, "charges_of_unlike_sites_e": {"S1": -0.91, "S2": -0.98, "S3": -0.96}, "mean_basin_volumes_Å3": {"Cu": 13.5, "Cr": 9.7, "Ta": 11.9, "S": 22.2}}, "structure": {"cell": {"a": 7.086, "b": 6.976, "c": 9.936}, "sites": [["Cu", "4h", 0, 0.2346, 0.3735], ["Cr", "2a", 0, 0, 0], ["Cr", "4g", 0.25, 0.7451, 0.25], ["Ta", "2d", 0, 0.5, 0], ["S", "4h", 0, 0.025, 0.7594], ["S", "4h", 0, 0.4948, 0.7541], ["S", "8i", 0.2401, 0.2469, 0.9936]], "relaxed_in": "r²SCAN", "starting_structure": "a calculated one from the Materials Project"}, "ground_state": {"method": "r²SCAN", "program": "our DFT code", "energy_above_hull_meV_per_atom": 0, "magnetic_order": "antiferromagnetic"}, "notes_on_the_results": {"notes": ["The remaining notes are on the crystal's structure and ground state.", "The crystal's relaxation began in space group P222_1 with 28 atoms in the primitive cell, and ended within 0.03 Å of the higher symmetry of space group Pmna.", "The ground state's band edges weren't searched for again with spin–orbit coupling, so its gap with that may be too wide.", "Calculated moments can open a gap as narrow as this crystal's in one that is really a metal, as r²SCAN's do in TaSe₂, though a real gap may also be wider."]}, "run_times": {"this_property": ["Our DFT code, r²SCAN single point with Bader charges (56 atoms, 96 k-points, spin-polarised): 5.2 min on 16 vCPUs (AMD EPYC)."]}}